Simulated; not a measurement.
{"formula": "HfPd6Cu5", "space_group": "Cmmm", "property": "optical response and colour of a metal", "method": {"name": "r²SCAN", "program": "dft", "known_error": "In our tests on 21 metals, its reflectance near 633 nm missed the measured one by 4 percentage points in the median, but by 19 to 28 in copper, TiN and AuAl₂, and in an earlier test by 38 in VN."}, "notes": ["The spectrum is that of independent particles, without local fields or spin–orbit coupling. The free electrons' damping isn't calculated, but taken as 0.1 eV. The transitions between bands are smeared by 0.1 eV, and their lifetimes, which would smooth peaks and dips, are left out.", "A reflectance is a flat surface's at normal incidence, and the colour is that of its mirror reflection in daylight. They and ε are means over polarisations. The film is free-standing and has that mean ε, and the sunlight is AM1.5G. The sphere is far smaller than the wavelength, and a value for a range is a mean over photon energy.", "r²SCAN puts the filled d bands of Cu too high, so any transitions from them begin too low, in a true metal by some tenths of an eV.", "The lowest plasmon is taken as the first energy at which ε₁ rises through zero with an ε₂ under 2, or under 5 if that zero is sharp."], "values": {"unscreened_plasma_energy_of_free_electrons_eV": 4.7, "least_unscreened_plasma_energy_over_polarisations_eV": 4.16, "polarisation_of_plasmon_and_onset": "along a", "lowest_plasmon_eV": null, "interband_onset_eV": null, "reflectance_percent": {"450 nm": 60, "550 nm": 57, "633 nm": 58, "650 nm": 59}, "permittivity_at_633_nm": {"ε1": -1.5, "ε2": 24}, "interband_ε2": {"0.5 eV": 55, "0.75 eV": 34, "1 eV": 24, "1.25 eV": 28, "1.5 eV": 26, "2 eV": 24, "3 eV": 13, "5 eV": 6.6}, "plasmonic_quality_−ε1/ε2_at_633_nm": 0.06, "colour_CIELAB": {"L*": 80, "a*": 1, "b*": -2, "C*": 3}, "sunlight_absorbed_by_an_opaque_piece_percent": 39, "daylight_through_a_10_nm_film_percent": 19, "width_of_hyperbolic_range_eV": 0.0, "absorption_of_a_small_sphere_in_water_um2_per_um3": {"400 to 700 nm": 14, "700 to 1350 nm": 5.0}, "mean_interband_ε2_from_800_to_2500_nm": 31}, "structure": {"cell": {"a": 4.036, "b": 12.025, "c": 6.884}, "sites": [["Hf", "2a", 0, 0, 0], ["Pd", "4l", 0, 0.5, 0.2568], ["Pd", "8n", 0, 0.1684, 0.2562], ["Cu", "2d", 0, 0, 0.5], ["Cu", "4i", 0, 0.3288, 0], ["Cu", "4j", 0, 0.3357, 0.5]], "relaxed_in": "r²SCAN", "starting_structure": "a calculated one from the Alexandria database"}, "ground_state": {"method": "r²SCAN", "program": "dft", "energy_above_hull_meV_per_atom": 30, "magnetic_order": "none"}, "notes_on_the_results": {"notes": ["The free electrons' plasma energy is 4.70 eV (5.0 along a, 4.2 along b and 4.9 along c). The plasmon is given for light polarised along a, where the crystal conducts best. That polarisation's ε₁ first rises through zero at 1.02 eV, but with an ε₂ of 21 that is too damped to count as a plasmon. That polarisation has no plasmon up to 24 eV.", "For light polarised along a, the ε₂ of the transitions between bands is already over 1 at 0.3 eV, the lowest energy that is looked at, so no onset is given.", "At 633 nm, by axis, ε is 0.41 + 28i along a, −0.03 + 26i along b and −4.8 + 18i along c.", "The absorption of a small sphere of it in water has no strong, clear peak between 0.5 and 5 eV, but rises to 75 μm² per μm³ by 5 eV. The sphere's plasmon needs ε₁ near −3.5 and a small ε₂.", "From 1.02 eV to 1.98 eV, ε₁ is negative for one polarisation and positive for another, and that is the widest of several such stretches. But to count as hyperbolic it has to be larger in size than ε₂ in both, and no such range is 0.05 eV wide. Within that stretch it comes nearest at 1.68 eV, where ε is 7.5 + 28i along a, 1.6 + 28i along b and −6.4 + 24i along c."]}, "run_times": {"this_property": ["r²SCAN single point with independent-particle optics (12 atoms, 384 k-points, 204 bands, k·p interpolation between the k-points): 9.1 min on 4 vCPUs (Intel Xeon)."]}}